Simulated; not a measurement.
{"reaction": "[TiF₃(OH)(H₂O)₂] + HF ⇌ [TiF₄(H₂O)₂] + H₂O", "what": "Exchange of hydroxide, oxide or water for HF, to give Ti(IV) with 4 × fluoride, at a net charge of 0", "ligand": {"name": "fluoride", "as_a_neutral_molecule": "HF", "SMILES_without_its_movable_protons,_and_with_its_donors_numbered": "[F-:1]"}, "about": "An equilibrium in water at 25 °C and infinite dilution, of the sort that decides what wet etches, cleans and polishes dissolve and keep in solution. A complex here has one central atom, and is given in its lowest form found, with whatever number of bound waters that has. Ions and ligands are crossed to fill series, so many of these species would really precipitate, polymerise or react further, or form too slowly to be seen, and none of that is considered.", "series": ["Exchange of hydroxide, oxide or water for HF, to give M(IV) with 4 × fluoride, at a net charge of 0", "Exchange of hydroxide, oxide or water for L, with a charge of 0, to give Ti(IV) with 4 × L, at a net charge of 0", "Exchange of hydroxide, oxide or water for HF, to give Ti(IV) with n × fluoride, at a net charge of 0", "Exchange of hydroxide, oxide or water for HF, to give Ti(IV) with 4 × fluoride, at a net charge of q"], "method": {"solvent": "There are two models of the water, both inside a continuum. The fuller one gives each solute 12 explicit outer waters, beyond any that are bound to its centre. The other has no outer waters. The continuum has no hydrogen bonds, and hydrates small or highly charged ions too weakly, so without outer waters a reaction that neutralises charge is often too favourable by many powers of ten.", "structures": "The learned potential OrbMol-v2, with a cheap continuum and corrections from DFT, searched the number of bound waters, the donors, the protons' places, the shape and the conformation. The lowest forms were then relaxed in B3LYP-D4 by PySCF, in C-PCM water with SMD's radii, with def2-SVP on H to F, def2-TZVP on heavier atoms (less the main groups' f functions), and diffuse functions on N, chalcogens and halogens. They were ranked by their free energy in ωB97M-V, the main method, less 8 kJ/mol for each bound water, which is our estimate of its gain from outer waters. The lowest was given outer waters, as were any close second and any likely form with one or two more bound waters, which may last only among outer ones. The lowest of those was then taken, by that method and the potential's vibrations, or by DFT's own where those were in doubt. It's used in every method. The model with no outer waters uses the form from which that cluster was begun, which needn't be its own lowest. Except under its clusters, a species is described below as it is with no outer waters.", "outer_waters": "The learned potential searched about 250 arrangements of the outer waters on that form, and B3LYP-D4 relaxed the whole of the likeliest cluster in which the solute keeps its protons and ligands. Its vibrations are from one-sided differences of DFT's forces, less the potential's estimate of their anharmonic error. A solute X has the chemical potential of X(H₂O)₁₂, less that of (H₂O)₁₂ at a twelfth of the liquid's concentration. One minimum so stands for the liquid's many arrangements. Bound waters may come off as it relaxes, which leaves more than 12 outer ones, and those further ones are subtracted at water's own chemical potential. The solute's conformation isn't searched again among the waters, so it may keep an inner hydrogen bond that they would really open. A free ligand, or an ion with only water's ligands, usually has the mean of two or three independent searches. Any CCSD(T) value with outer waters is ωB97M-V's, plus what CCSD(T) changes in the reaction without them, in which each proton is for this counted as H₃O⁺ less H₂O. There is none if a species has another form among the waters.", "free_energies": "All methods share the terms for nuclear motion: a rigid rotor with B3LYP-D4's unscaled harmonic vibrations, from differences of its forces, with Grimme's free-rotor entropy for modes under about 100 cm⁻¹. Small imaginary wavenumbers, which waters' nearly free turns often give, count as real. The terms include the spin's multiplicity and the symmetry number, which for a complex and its clusters is that of its donors on the nearest ideal polyhedron, halved if it's chiral and its ligand isn't. A linear complex has the whole molecule's, if that is larger. Other forms, conformers and orbital degeneracy aren't counted. Solutes are at 1 mol/L, and water is the pure liquid.", "stand_ins": "So it searched again, with a closed-shell element standing in for the centre, for the outer waters of [TiF₃(OH)(H₂O)₂], and for the outer waters of [TiF₄(H₂O)₂]. DFT relaxed both results with the real element, and the second was taken if it was clearly lower or a new form.", "energies": "Final energies are single points by PySCF, in the def2-TZVPD basis with density fitting, in SMD's continuum of water at 25 °C, with SMD18's radii for Br and I and at least 2 Å for each metal. Elements past Kr have def2's scalar-relativistic core potentials, and there is no other relativity, no spin–orbit coupling and no counterpoise correction. The second continuum is C-PCM, with 1.2 times the van der Waals radii (1.32 Å for H, and at least 2.4 Å for metals) and no surface tensions. The values in a vacuum are on the same structures. There most ions with two or more negative charges don't bind their last electrons, which only the basis holds in. CCSD(T) is a composite estimate of its basis limit in a vacuum, with ωB97M-V's solvation energy added: Hartree–Fock in quadruple zeta, MP2's correlation extrapolated from triple and quadruple zeta (both by PySCF), and Psi4's DLPNO-CCSD(T) less its local MP2 in triple zeta, with its normal cut-offs, but for a tight one on pairs and looser ones on triples. The bases are jun-cc-pV(n+d)Z for H, B to F and Al to Cl, cc-pwCVnZ for the d block, and aug-cc-pwCVnZ less its highest diffuse shell for the heavier p block, with core potentials from Cu on. The d block's outer cores and the heavier p block's d shells are correlated, and other cores are frozen. On 14 small reactions of ours, the local approximation was 0.014 eV (0.6% of their mean size) from canonical CCSD(T) on average, and at most 0.04 eV (3%), and bound every complex a little too weakly. The local approximation can err more for a metal's oxo ions than for other species. On seven such reactions it was within 0.04 eV of canonical CCSD(T) for four, and off by 1.0, 2.2 and 2.3 powers of ten for the rest, the last being for HMnO₄'s pKa with no outer waters, which it puts at −2.0 against the canonical −4.3 (about 50% off).", "water": "With outer waters, a water molecule's chemical potential is the step from (H₂O)₁₂ to (H₂O)₁₃, by the means of about 16 searches of each. Without them, it's that of one molecule in the continuum, at 55.34 mol/L.", "properties": "Charges, spins and Wiberg's bond orders are of ωB97M-V's orbitals in SMD, in intrinsic atomic orbitals that are built on the free atoms' Hartree–Fock orbitals. The frontier levels are that calculation's too, where the lowest empty one is often a diffuse state, and the dipole is about the centre of mass.", "tests": "Of 464 species that were searched again with twice the starts, 13 came out over 14 kJ/mol lower with outer waters, which is 2.5 powers of ten in a constant, and 13 as much higher. The largest fall was 25 kJ/mol. Of 925 searches of outer waters on ions that had several, 1 ended over 25 kJ/mol above their middle one, or the lower of two. Such a stray is left out, but wouldn't be noticed in a complex with a ligand, which nearly always has only one. In 189 reactions with no outer waters, ωB97M-V/def2-QZVPPD was 2.9 kJ/mol from the main method on average (4.2% of their free energies' mean size). In 189 reactions with no outer waters, ωB97M-V by Psi4 was 0.9 kJ/mol from the main method on average (1.3% of their free energies' mean size).", "runs": "The runs below include those on rival forms, whose warnings needn't apply to the forms that are used."}, "results": [{"model": "with 12 outer waters", "equation": "[TiF₃(OH)(H₂O)₂] + HF ⇌ [TiF₄(H₂O)₂] + H₂O", "known_error": "We found too few measured constants of this sort to check it. As a rough guide, this is the check of our binding constants. Against 553 binding constants that were measured, or follow from measured constants, ωB97M-V's values with 12 outer waters were 2.5 powers of ten off on average (50% of their mean size), with a mean error of +1.8.", "scatter": "Independent searches of one solute's outer waters scatter by about 6 kJ/mol, which here is a standard deviation of about 1.5 in the value.", "log₁₀ K of exchange": {"ωB97M-V": 5.3, "PBE0-D3(BJ)": 4.8, "r²SCAN-D4": 3.9, "CCSD(T)": 5.0}, "agreement": "The 4 methods agree in sign, and span 1.4, or 26% of ωB97M-V's value. They share the structures and the model of the water, whose errors aren't in that spread."}, {"model": "with no outer waters", "equation": "[TiF₃(OH)(H₂O)₂] + HF ⇌ [TiF₄(H₂O)₂] + H₂O", "known_error": "We found too few measured constants of this sort to check it. As a rough guide, this is the check of our binding constants. Against 553 binding constants that were measured, or follow from measured constants, ωB97M-V's values with no outer waters were 9.3 powers of ten off on average (185% of their mean size), with a mean error of +9.3.", "log₁₀ K of exchange": {"ωB97M-V": 7.1, "PBE0-D3(BJ)": 7.0, "r²SCAN-D4": 7.7, "LC-ωPBE-D3(BJ)": 7.7, "CCSD(T)": 6.8}, "agreement": "The 5 methods agree in sign, and span 0.9, or 13% of ωB97M-V's value. They share the structures and the model of the water, whose errors aren't in that spread.", "in_another_continuum": {"ωB97M-V in C-PCM": 6.5}}], "free_energy's_parts_kJ_per_mol": {"ωB97M-V energy in a vacuum": -50.5, "ωB97M-V SMD solvation": -6.9, "B3LYP-D4 nuclear motion, with spin and symmetry": 16.8, "total with no outer waters": -40.6, "ωB97M-V change to the model with outer waters": 10.2, "total with 12 outer waters": -30.3}, "species": [{"species": "[TiF₃(OH)(H₂O)₂]", "spin": "singlet", "coordination_number": 6, "shape": "distorted octahedral", "opposite_each_other": ["F and F", "F and H₂O", "H₂O and OH"], "bonds_to_the_centre": [{"donor": "F", "B3LYP-D4_lengths_Å": [1.814, 1.834, 1.834], "ωB97M-V_bond_orders": [0.77, 0.72, 0.72]}, {"donor": "OH", "B3LYP-D4_lengths_Å": [1.803], "ωB97M-V_bond_orders": [1.06]}, {"donor": "H₂O", "B3LYP-D4_lengths_Å": [2.214, 2.283], "ωB97M-V_bond_orders": [0.27, 0.23]}], "ωB97M-V_charges_e": {"Ti": 1.61, "F, on average": -0.53, "H₂O, on average": 0.15, "OH": -0.31}, "most_positive_proton": {"on": "O", "ωB97M-V_charge_e": 0.437, "B3LYP-D4_bond_length_Å": 0.972}, "ωB97M-V_levels_eV": {"highest filled": -11.85, "lowest empty": 0.225}, "ωB97M-V_dipole_D": 10.22, "ωB97M-V_SMD_solvation_energy_kJ_per_mol": -120.4, "CCSD_T1_diagnostic": 0.0219, "B3LYP-D4_zero_point_energy_kJ_per_mol": 177.0, "symmetry_number": 1, "searched": {"relaxations by the learned potential": 352, "constitutions ranked by DFT": 17, "forms that DFT began to relax": 9}, "other_forms": [{"form": "[TiF₃(OH)(H₂O)]", "spin": "singlet", "shape": "trigonal bipyramidal", "donors": {"F": 3, "OH": 1, "H₂O": 1}, "free_energy_above_it_with_no_outer_waters_kJ_per_mol": {"ωB97M-V": 13.7, "PBE0-D3(BJ)": 8.1, "r²SCAN-D4": 15.4, "LC-ωPBE-D3(BJ)": 7.9}}], "its_clusters_with_outer_waters": [{"hydrogen_bonds_given_to_the_outer_waters": 5, "hydrogen_bonds_taken_from_them": 5, "ωB97M-V_charge_on_them_e": 0.19, "B3LYP-D4_bonds_to_the_centre_Å": {"F": [1.818, 1.857, 1.859], "OH": [1.777], "H₂O": [2.202, 2.346]}, "ωB97M-V_chemical_potential_less_that_with_no_outer_waters_kJ_per_mol": 8.8}]}, {"species": "HF", "spin": "singlet", "most_positive_proton": {"on": "F", "ωB97M-V_charge_e": 0.511, "B3LYP-D4_bond_length_Å": 0.936}, "ωB97M-V_most_negative_donor's_charge_e": -0.51, "ωB97M-V_levels_eV": {"highest filled": -14.327, "lowest empty": 2.126}, "ωB97M-V_dipole_D": 2.17, "ωB97M-V_SMD_solvation_energy_kJ_per_mol": -17.9, "CCSD_T1_diagnostic": 0.01, "B3LYP-D4_zero_point_energy_kJ_per_mol": 23.4, "symmetry_number": 1, "searched": {"relaxations by the learned potential": 88, "constitutions ranked by DFT": 1, "forms that DFT began to relax": 1}, "its_clusters_with_outer_waters": [{"hydrogen_bonds_given_to_the_outer_waters": 1, "hydrogen_bonds_taken_from_them": 2, "ωB97M-V_charge_on_them_e": 0.17, "ωB97M-V_chemical_potential_less_that_with_no_outer_waters_kJ_per_mol": -12.1}, {"hydrogen_bonds_given_to_the_outer_waters": 1, "hydrogen_bonds_taken_from_them": 1, "ωB97M-V_charge_on_them_e": 0.16, "ωB97M-V_chemical_potential_less_that_with_no_outer_waters_kJ_per_mol": -9.1}, {"hydrogen_bonds_given_to_the_outer_waters": 1, "hydrogen_bonds_taken_from_them": 2, "ωB97M-V_charge_on_them_e": 0.17, "ωB97M-V_chemical_potential_less_that_with_no_outer_waters_kJ_per_mol": -8.6}]}, {"species": "[TiF₄(H₂O)₂]", "spin": "singlet", "coordination_number": 6, "shape": "octahedral", "opposite_each_other": ["F and F", "F and H₂O", "F and H₂O"], "bonds_to_the_centre": [{"donor": "F", "B3LYP-D4_lengths_Å": [1.796, 1.796, 1.825, 1.825], "ωB97M-V_bond_orders": [0.83, 0.83, 0.74, 0.74]}, {"donor": "H₂O", "B3LYP-D4_lengths_Å": [2.182, 2.183], "ωB97M-V_bond_orders": [0.29, 0.29]}], "ωB97M-V_charges_e": {"Ti": 1.67, "F, on average": -0.51, "H₂O, on average": 0.18}, "most_positive_proton": {"on": "O", "ωB97M-V_charge_e": 0.441, "B3LYP-D4_bond_length_Å": 0.972}, "ωB97M-V_levels_eV": {"highest filled": -12.472, "lowest empty": -0.267}, "ωB97M-V_dipole_D": 11.75, "ωB97M-V_SMD_solvation_energy_kJ_per_mol": -114.4, "CCSD_T1_diagnostic": 0.0217, "B3LYP-D4_zero_point_energy_kJ_per_mol": 151.1, "symmetry_number": 2, "searched": {"relaxations by the learned potential": 352, "constitutions ranked by DFT": 13, "forms that DFT began to relax": 6}, "B3LYP-D4_harmonic_wavenumbers_cm⁻¹": "116 122 128 154 169 202 209 209 229 233 240 265 295 355 384 576 578 590 626 652 654 1567 1577 3742 3745 3818 3819", "B3LYP-D4_atoms_Å": "Ti 0.000 0.000 0.000; F 0.045 1.595 0.884; F 1.769 -0.164 -0.267; F -0.534 -1.227 -1.241; F -0.112 -1.062 1.443; O -0.098 1.329 -1.728; O -2.153 0.327 0.159; H -0.368 2.251 -1.584; H -0.571 1.023 -2.520; H -2.470 1.219 0.380; H -2.724 0.000 -0.556", "its_clusters_with_outer_waters": [{"hydrogen_bonds_given_to_the_outer_waters": 4, "hydrogen_bonds_taken_from_them": 1, "ωB97M-V_charge_on_them_e": 0.32, "B3LYP-D4_bonds_to_the_centre_Å": {"F": [1.815, 1.818, 1.833, 1.836], "H₂O": [2.102, 2.147]}, "ωB97M-V_chemical_potential_less_that_with_no_outer_waters_kJ_per_mol": 0.1}], "the_first_cluster's_B3LYP-D4_atoms_Å": "Ti 0.000 0.000 0.000; F 0.523 1.240 1.244; F 1.543 0.066 -0.959; F -0.927 -0.940 -1.276; F 0.471 -1.441 0.998; O -0.680 1.727 -1.079; O -1.860 0.087 0.974; H -0.989 2.493 -0.515; H -1.410 1.563 -1.747; H -1.969 0.823 1.645; H -2.678 0.145 0.402; O 0.722 4.494 1.846; H 1.503 4.190 1.308; H 0.870 5.437 2.017; O -1.481 3.763 0.455; H -1.913 4.508 0.010; H -0.686 4.136 0.920; O -2.319 2.178 2.542; H -1.595 2.406 3.177; H -2.200 2.825 1.809; O -2.713 1.236 -2.712; H -3.127 2.032 -3.078; H -3.328 0.922 -2.005; O -5.743 -1.557 0.123; H -5.603 -1.504 1.100; H -6.676 -1.283 -0.026; O -0.129 2.952 3.995; H 0.243 3.536 3.292; H -0.288 3.535 4.752; O -4.077 0.432 -0.484; H -4.487 1.214 -0.080; H -4.728 -0.313 -0.325; O -4.885 1.447 3.146; H -3.967 1.756 2.945; H -5.457 1.943 2.541; O -5.117 -1.257 2.781; H -5.762 -1.568 3.434; H -5.049 -0.280 2.929; O 2.739 3.563 0.310; H 3.470 4.185 0.176; H 2.355 3.414 -0.591; O 1.563 3.059 -2.120; H 0.758 2.565 -1.845; H 1.228 3.868 -2.535; O -8.373 -0.770 -0.418; H -8.393 0.123 -0.796; H -8.929 -0.707 0.375"}], "run_times": ["a search by a learned potential (OrbMol-v2, with a cheap continuum), with single points by B3LYP-D4 in C-PCM water in PySCF, 4 runs (2 to 15 atoms): 18 to 141 s each on 8 vCPUs (AMD EPYC).", "relaxation of the likeliest forms by B3LYP-D4 in C-PCM water, in PySCF, 2 runs (12 to 14 atoms): 136 to 453 s each on 8 vCPUs (AMD EPYC).", "a search by a learned potential (OrbMol-v2, with a cheap continuum), with single points and forces by B3LYP-D4 in C-PCM water in PySCF, 2 runs (14 to 15 atoms): 140 to 141 s each on 8 vCPUs (AMD EPYC, Intel Xeon).", "relaxation of the likeliest forms by B3LYP-D4 in C-PCM water, in PySCF, 2 runs (2 to 3 atoms): 16 to 17 s each on 4 vCPUs (AMD EPYC).", "vibrations by B3LYP-D4 in C-PCM water, in PySCF, 5 runs (2 to 12 atoms): 5 to 356 s each on 4 vCPUs (AMD EPYC).", "def2-TZVPD single points in PySCF, in four functionals in SMD water, and in ωB97M-V also in C-PCM and a vacuum, 9 runs (2 to 12 atoms): 9 to 214 s each on 4 vCPUs (AMD EPYC, Intel Xeon).", "a search for forms with more bound waters by a learned potential (OrbMol-v2, with a cheap continuum), with single points by B3LYP-D4 in C-PCM water in PySCF, 2 runs (14 to 15 atoms): 31 to 51 s each on 8 vCPUs (AMD EPYC).", "a search of outer waters by a learned potential (OrbMol-v2, with a cheap continuum), 5 runs (38 to 48 atoms): 374 to 874 s each on 32 vCPUs (AMD EPYC, Intel Xeon).", "relaxation with outer waters by B3LYP-D4 in C-PCM water, in PySCF, 7 runs (38 to 48 atoms): 313 to 825 s each on 16 vCPUs (AMD EPYC, Intel Xeon).", "a search of outer waters by a learned potential (OrbMol-v2, with a cheap continuum), with a closed-shell stand-in for the centre, 2 runs (47 to 48 atoms): 948 to 1,200 s each on 32 vCPUs (AMD EPYC).", "vibrations with outer waters by B3LYP-D4 in C-PCM water, in PySCF, 7 runs (38 to 48 atoms): 856 to 1,853 s each on 32 vCPUs (AMD EPYC, Intel Xeon).", "def2-TZVPD single points in PySCF, in three functionals in SMD water, 2 runs (47 to 48 atoms): 922 to 990 s each on 16 vCPUs (AMD EPYC).", "def2-TZVPD single points in PySCF, in three functionals in SMD water, 3 runs (38 atoms): 551 to 857 s each on 8 vCPUs (AMD EPYC, Intel Xeon)."]}